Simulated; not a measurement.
{"formula": "NaTaO3", "space_group": "P4/mbm", "property": "effective masses", "method": {"name": "r²SCAN without spin–orbit coupling or phonons, as the bare bands' conductivity masses, averaged over each edge's carriers at 300 K", "program": "The DFT code and BoltzTraP2 26.3.1", "known_error": "In our tests against HSE06 with spin–orbit coupling, r²SCAN's mean masses were 8% off for the electrons of 12 semiconductors and 13% off for the holes of nine, which were mostly too light."}, "notes": ["A carrier's mass is the harmonic mean over directions.", "The distance to the next band is the least at one k-point, among the states within 0.1 eV of the edge.", "Spin–orbit coupling on its heavy atoms can change the masses markedly.", "The remaining notes are on the crystal's structure and ground state.", "A real form can lie above another if it is made at high pressure or temperature. DFT can also misrank two forms, as r²SCAN puts rutile above anatase, and hcp Co above bcc.", "The gap in r²SCAN is typically 20 to 30% too narrow, by our tests.", "With spin–orbit coupling a gap in r²SCAN is usually too narrow, so it needn't be nearer the real one than the gap without."], "values": {"electron_mass_mₑ": 0.46, "electron_masses_by_direction_mₑ": {"in the ab plane": 0.64, "along c": 0.3}, "electron_density_of_states_mass_mₑ": 1.5, "effective_density_of_conduction_states_at_300_K_per_cm3": 4.5e+19, "conduction_bottom_at": "Γ", "distance_to_the_next_conduction_band_eV": 0.0, "hole_mass_mₑ": 1.9, "hole_masses_by_direction_mₑ": {"in the ab plane": 2.8, "along c": 1.1}, "hole_density_of_states_mass_mₑ": 4.9, "effective_density_of_valence_states_at_300_K_per_cm3": 2.7e+20, "valence_top_at": "Z", "distance_to_the_next_valence_band_eV": 0.0}, "structure": {"cell": {"a": 5.48, "c": 3.955}, "sites": [["Na", "2c", 0, 0.5, 0.5], ["Ta", "2a", 0, 0, 0], ["O", "2b", 0, 0, 0.5], ["O", "4g", 0.1984, 0.6984, 0]], "relaxed_in": "r²SCAN", "starting_structure": "a measured one from the Crystallography Open Database"}, "ground_state": {"method": "r²SCAN", "program": "dft", "energy_above_hull_meV_per_atom": 8, "magnetic_order": "none"}, "notes_on_the_results": {"notes": ["Two bands meet at the conduction bottom, to within 5 meV.", "Two bands meet at the valence top, to within 5 meV.", "The remaining notes are on the crystal's structure and ground state.", "The crystal lies 8 meV per atom above another structure of this formula, a measured one (COD 2310716) in space group Pnma."]}, "run_times": {"this_property": ["r²SCAN single point with band energies (10 atoms, 72 k-points, bands at 58 k-points): 9 s on 4 vCPUs (AMD EPYC).", "r²SCAN single point with band energies, 5 runs (10 atoms, 72 k-points): from 6 s (bands at 258 k-points) to 7 s (bands at 320 k-points) on 16 vCPUs (AMD EPYC), summing to 31 s.", "BoltzTraP2, band interpolation and Boltzmann transport (10 atoms, 6 bands, 772 irreducible k-points): 32 s on 4 vCPUs (AMD EPYC).", "Together these used 11 vCPU-minutes."]}}